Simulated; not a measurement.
{"formula": "Y3Ni2Zn9", "space_group": "Immm", "property": "optical response and colour of a metal", "method": {"name": "r²SCAN", "program": "dft", "known_error": "In our tests on 21 metals, its reflectance near 633 nm missed the measured one by 4 percentage points in the median, but by 19 to 28 in copper, TiN and AuAl₂, and in an earlier test by 38 in VN."}, "notes": ["The spectrum is that of independent particles, without local fields or spin–orbit coupling. The free electrons' damping isn't calculated, but taken as 0.1 eV. The transitions between bands are smeared by 0.1 eV, and their lifetimes, which would smooth peaks and dips, are left out.", "A reflectance is a flat surface's at normal incidence, and the colour is that of its mirror reflection in daylight. They and ε are means over polarisations. The film is free-standing and has that mean ε, and the sunlight is AM1.5G. The sphere is far smaller than the wavelength, and a value for a range is a mean over photon energy.", "The lowest plasmon is taken as the first energy at which ε₁ rises through zero with an ε₂ under 2, or under 5 if that zero is sharp. The strongest peak of energy loss can lie far higher. Over 8 eV ε₁ often grazes zero, so the plasmon can be many eV wide, and another zero could have counted. Its energy hasn't been tested against measurement."], "values": {"unscreened_plasma_energy_of_free_electrons_eV": 3.67, "least_unscreened_plasma_energy_over_polarisations_eV": 2.97, "polarisation_of_plasmon_and_onset": "along a", "lowest_plasmon_eV": 13.48, "interband_onset_eV": null, "reflectance_percent": {"450 nm": 57, "550 nm": 56, "633 nm": 63, "650 nm": 64}, "permittivity_at_633_nm": {"ε1": -8.9, "ε2": 15}, "interband_ε2": {"0.5 eV": 100, "0.75 eV": 58, "1 eV": 49, "1.25 eV": 32, "1.5 eV": 22, "2 eV": 14, "3 eV": 8.5, "5 eV": 7.1}, "plasmonic_quality_−ε1/ε2_at_633_nm": 0.59, "colour_CIELAB": {"L*": 80, "a*": 3, "b*": 1, "C*": 3}, "sunlight_absorbed_by_an_opaque_piece_percent": 34, "daylight_through_a_10_nm_film_percent": 29, "width_of_hyperbolic_range_eV": 0.0, "absorption_of_a_small_sphere_in_water_um2_per_um3": {"400 to 700 nm": 22, "700 to 1350 nm": 4.4}, "mean_interband_ε2_from_800_to_2500_nm": 47}, "structure": {"cell": {"a": 4.221, "b": 8.906, "c": 12.475}, "sites": [["Y", "2a", 0, 0, 0], ["Y", "4i", 0, 0, 0.3068], ["Ni", "4h", 0, 0.1893, 0.5], ["Zn", "2d", 0.5, 0, 0.5], ["Zn", "8l", 0, 0.2815, 0.1236], ["Zn", "8l", 0, 0.3571, 0.339]], "relaxed_in": "r²SCAN", "starting_structure": "a calculated one from the Alexandria database"}, "ground_state": {"method": "r²SCAN", "program": "dft", "energy_above_hull_meV_per_atom": 35, "magnetic_order": "none"}, "notes_on_the_results": {"notes": ["The free electrons' plasma energy is 3.67 eV (4.4 along a, 3.0 along b and 3.4 along c). The plasmon is given for light polarised along a, where the crystal conducts best. That polarisation's ε₁ first rises through zero at 3.37 eV, but with an ε₂ of 7.0 that is too damped to count as a plasmon. The lowest zero that is sharp, or has little loss, is the plasmon at 13.48 eV.", "For light polarised along a, the ε₂ of the transitions between bands is already over 1 at 0.3 eV, the lowest energy that is looked at, so no onset is given. A clear window, in which it stays under 1 just above the plasmon, is looked for only where the plasmon lies under 5 eV.", "At 633 nm, depending on the polarisation, it reflects 59% along a, 66% along b and 65% along c, a contrast of 6 points by the unrounded values.", "The absorption of a small sphere of it in water has no strong, clear peak between 0.5 and 5 eV, but rises to 69 μm² per μm³ by 5 eV. The sphere's plasmon needs ε₁ near −3.5 and a small ε₂.", "From 3.38 eV to 4.70 eV, ε₁ is negative for one polarisation and positive for another. But to count as hyperbolic it has to be larger in size than ε₂ in both, and no such range is 0.05 eV wide. Within that stretch it comes nearest at 4.32 eV, where ε is 1.8 + 8.5i along a, −2.1 + 6.4i along b and −0.52 + 7.3i along c."]}, "run_times": {"this_property": ["r²SCAN single point with independent-particle optics (14 atoms, 288 k-points, 144-point k-mesh for the optics, 186 bands, k·p interpolation between the k-points): 2.8 min on 4 vCPUs (AMD EPYC)."]}}